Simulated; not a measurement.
{"formula": "C28H26FeN4O18", "space_group": "P-1", "property": "band gap", "method": {"name": "HSE06, without phonons or spin–orbit coupling", "program": "dft", "known_error": "In our tests HSE06 and r²SCAN disagreed on which magnets are half-metals, as on Co₂MnSi and Co₂FeSi, and we have no test of one spin's gap against measurement."}, "notes": ["HSE06 exaggerates a metal's splitting of the spins, and can make a half-metal of one that really has no such gap, or no moments.", "The calculation keeps the crystal's symmetry, so it could miss a gap that needs orbitals or charges to order, or atoms to pair.", "The remaining notes are on the crystal's structure and ground state.", "Without a U, r²SCAN+rVV10 can turn an insulating salt or complex with moments into a metal.", "r²SCAN+rVV10 can give a metal moments that are too large, or that the real one lacks, and can choose the wrong order."], "caution": "The crystal's structure or ground state is in some doubt; see the notes after the results.", "values": {"band_gap_eV": 0.0, "gap_of_one_spin_eV": 2.64}, "structure": {"cell": {"a": 6.552, "b": 9.988, "c": 10.762, "alpha": 101.89, "beta": 96.39, "gamma": 96.03}, "sites": [["N", "2i", 0.1416, 0.6043, 0.3231], ["N", "2i", 0.3472, 0.2977, 0.6383], ["H", "2i", 0.1102, 0.4992, 0.2792], ["H", "2i", 0.1235, 0.6641, 0.1503], ["H", "2i", 0.1667, 0.5531, 0.5004], ["H", "2i", 0.1819, 0.9124, 0.2525], ["H", "2i", 0.2312, 0.7941, 0.6195], ["H", "2i", 0.2629, -0.0106, 0.7085], ["H", "2i", 0.2518, 0.4632, 0.9608], ["H", "2i", 0.2708, 0.1069, 0.342], ["H", "2i", 0.3439, 0.2371, 0.8111], ["H", "2i", 0.3615, 0.8919, 0.0376], ["H", "2i", 0.3546, 0.3466, 0.46], ["H", "2i", 0.3832, 0.4034, 0.6814], ["H", "2i", 0.4019, 0.0574, 0.1078], ["Fe", "1a", 0, 0, 0], ["C", "2i", 0.0298, 0.2454, 0.1845], ["C", "2i", 0.1077, 0.2874, 0.065], ["C", "2i", 0.1458, 0.7008, 0.253], ["C", "2i", 0.17, 0.6374, 0.4516], ["C", "2i", 0.1809, 0.8383, 0.3127], ["C", "2i", 0.2068, 0.773, 0.5162], ["C", "2i", 0.2139, 0.8782, 0.4474], ["C", "2i", 0.2578, 0.0234, 0.5139], ["C", "2i", 0.2822, 0.0635, 0.6488], ["C", "2i", 0.2816, 0.1281, 0.4451], ["C", "2i", 0.3259, 0.2008, 0.7081], ["C", "2i", 0.3273, 0.2635, 0.5094], ["C", "2i", 0.3677, 0.6219, 0.8997], ["C", "2i", 0.4503, 0.6634, 0.781], ["O", "2i", 0.0237, 0.8835, 0.8273], ["O", "2i", 0.0215, 0.336, 0.2804], ["O", "2i", 0.1063, 0.1895, 0.969], ["O", "2i", 0.1641, 0.4122, 0.072], ["O", "2i", 0.3001, 0.976, 0.0669], ["O", "2i", 0.3095, 0.4892, 0.8827], ["O", "2i", 0.3575, 0.7066, 0.9978], ["O", "2i", 0.4526, 0.5681, 0.6854], ["O", "2i", 0.5074, 0.789, 0.7917]], "relaxed_in": "r²SCAN+rVV10", "starting_structure": "a measured one from the Crystallography Open Database"}, "ground_state": {"method": "r²SCAN+rVV10", "program": "dft", "energy_above_hull_meV_per_atom": 178, "band_gap_eV": 0.0, "magnetic_order": "ferromagnetic", "kind_of_order_is_decided_in_this_method": false}, "notes_on_the_results": {"notes": ["The bands touch, cross or nearly do, so any gap is under 0.05 eV.", "The band edges aren't followed once the gap has closed, so how far the bands overlap or have crossed is unknown.", "It is a half-metal in HSE06: the majority spin has a gap of 2.64 eV, with the Fermi level about 2.4 eV above the gap's lower edge.", "In r²SCAN+rVV10 it is a half-metal too.", "The remaining notes are on the crystal's structure and ground state.", "Its volume ends 7% smaller and its cell's a ends 8% shorter than in the measured structure from which it began. The calculation leaves out thermal and zero-point expansion.", "The magnetic order is undecided, since the lowest states are too close to rank with confidence.", "The ground state's Fermi level lies about 0.1 eV above a gap of about 1.4 eV, with 1 electron between them for every 77 atoms, and about 0.9 eV below a gap of about 0.5 eV, with 6 holes between them for every 77 atoms."]}, "run_times": {"this_property": ["HSE06 single point with band energies, 2 runs (77 atoms, 16 k-points, bands at 9 k-points, spin-polarised): 2.8 to 3.0 min each on 32 vCPUs (Intel Xeon).", "PBEsol+U single point, 2 runs (77 atoms, 6 k-points, spin-polarised): 14 to 15 s each on 16 vCPUs (Intel Xeon).", "PBEsol+U search for the lowest filling of the orbitals (77 atoms, 6 k-points, spin-polarised, light settings): 5.2 min on 16 vCPUs (Intel Xeon).", "Together these used 4.6 vCPU-hours."]}}